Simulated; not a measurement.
{"material": "amorphous Hf₆₇Sc₃₃ oxide", "family": "amorphous high-κ oxides", "design": {"base": "Hf", "second": "Sc", "second_percent": 33, "third": null, "third_percent": 0, "fourth": null, "fourth_percent": 0, "nitrogen": 0}, "nominal_atomic_percent": {"Hf": 23.63, "O": 64.73, "Sc": 11.64}, "method": "One cell of this glass, which learned potentials quenched from the melt and DFT then relaxed. One cell's values scatter about the glass's. Springs kept the hot anions from pairing. So fast a quench leaves more disorder than a real glass has, and the composition may really crystallise or unmix. VASP then calculated the cells in r²SCAN+rVV10 at one k-point, without spin. A cell counts as relaxed if no force is over 0.15 eV/Å. A learned potential proposes how the ions follow a strain or a field, and directions in which it slides are pinned. That can leave one cell's modulus a fifth too high. The moduli are Voigt's averages, an upper bound. Neighbours are counted within 1.32 times the cation's usual distance to its three nearest anions, and their means are over the cations. The mean bond length averages each kind of bond's median. The formation energy is from the elements' crystals and molecules, whose runs had their own cutoff and k-meshes, with no correction. The electrons' responses are plain r²SCAN's. The spectrum is of independent electrons on a finer mesh, with the empty bands raised by HSE06's shift. Tauc's line is fitted where α is 30,000 to 200,000 per cm, and no gap is given where it ends well below the cells' lowest transitions. The index is at 633 nm, from ε∞ in a finite field, with that spectrum's dispersion.", "check_against_measurements": {"summary": "Against measurements on dense films and bulk glasses of oxides and oxynitrides, this method's mean error, and its root-mean-square error in a change, were: density 1% low and 5% (45 cases); Young's modulus 18% low and 21% (29 cases); index 1% high and 3% (34 cases); dielectric constant κ 3% low and 37% (76 cases); Tauc gap 13% low and 23% (31 cases, and 1 with no value). Over amorphous materials of all sorts, they were 1% high and 2% for 50 bond lengths, and 1% high and 13% for 53 coordination numbers. No formation energy or thermal conductivity was compared.", "properties": {"density": {"bar": "met", "least_change_taken_as_resolved": "12%"}, "Young's modulus": {"bar": "missed, with an error in a change of 21% (23% among films), against a bar of 11% and 64% for predicting no change", "least_change_taken_as_resolved": "26%"}, "refractive index": {"bar": "missed, with an error in a change of 4.1% among films, against a bar of 3.5% and 19% for predicting no change", "least_change_taken_as_resolved": "7%"}, "dielectric constant κ": {"bar": "missed, with an error in a change of 37% (45% among films), against a bar of 15% and 90% for predicting no change", "least_change_taken_as_resolved": "57%"}, "Tauc gap": {"bar": "missed, with an error in a change of 23%, against a bar of 9% and 39% for predicting no change", "least_change_taken_as_resolved": "26%"}, "mean bond length": {"bar": "missed, with an error in a change of 2.7% among films, against a bar of 2% and 22% for predicting no change", "least_change_taken_as_resolved": "4%"}, "mean coordination number": {"bar": "missed, with an error in a change of 13% (15% among films), against a bar of 10% and 69% for predicting no change", "least_change_taken_as_resolved": "17%"}}}, "atoms_in_the_cell": {"Hf": 24, "O": 66, "Sc": 12}, "density_g_per_cm3": 7.759, "youngs_modulus_gpa": 130.655, "mean_coordination": 6.278, "mean_bond_length_angstrom": 2.11, "formation_energy_ev_per_atom": -3.748, "bulk_modulus_gpa": 96.458, "shear_modulus_gpa": 51.267, "failures": [], "structure_from_the_learned_potential": {"cubic_cell_side_angstrom": 10.83, "positions_angstrom": {"Hf": [[1.948, 5.649, 7.517], [3.403, 7.65, 5.412], [4.221, 2.936, 6.278], [8.771, 3.95, 0.352], [2.196, 2.422, 0.954], [10.042, 0.679, 0.92], [9.665, 6.079, 4.549], [9.28, 5.869, 8.324], [2.497, 5.025, 3.784], [3.087, 10.714, 6.404], [3.497, 7.423, 1.744], [6.52, 3.352, 8.793], [5.378, 0.31, 8.715], [0.954, 8.796, 3.407], [6.219, 6.849, 10.383], [3.732, 4.56, 9.836], [8.578, 9.144, 8.816], [6.929, 9.572, 1.094], [10.669, 3.158, 3.156], [6.357, 7.107, 4.078], [4.758, 10.241, 3.598], [0.248, 8.767, 6.69], [5.596, 4.673, 1.92], [1.653, 1.419, 8.667]], "O": [[9.042, 2.317, 2.026], [0.229, 2.166, 4.905], [6.009, 10.819, 10.568], [6.17, 2.844, 2.266], [8.126, 7.515, 4.968], [8.469, 3.987, 8.908], [1.734, 3.756, 2.405], [2.646, 1.851, 6.965], [9.088, 3.918, 4.325], [9.977, 4.736, 1.894], [3.626, 0.574, 4.612], [9.383, 10.033, 7.134], [0.368, 9.737, 1.672], [5.999, 3.767, 6.853], [6.507, 2.187, 4.788], [5.633, 5.075, 9.3], [7.207, 8.4, 2.746], [5.012, 0.973, 6.772], [10.456, 9.608, 4.76], [7.775, 8.342, 10.594], [5.946, 0.279, 2.267], [0.177, 4.845, 7.712], [2.883, 9.399, 2.529], [2.241, 7.181, 3.685], [4.248, 9.047, 6.733], [1.163, 10.568, 7.238], [1.808, 6.371, 1.372], [0.015, 7.035, 5.757], [3.646, 3.596, 4.563], [3.481, 0.949, 1.142], [0.535, 4.791, 4.486], [7.567, 7.068, 8.417], [2.148, 3.086, 9.864], [6.8, 9.741, 7.939], [3.347, 10.605, 8.723], [10.29, 7.369, 2.992], [4.074, 3.525, 0.852], [5.031, 7.786, 8.995], [2.062, 9.239, 5.215], [4.614, 8.214, 3.771], [6.76, 5.211, 3.691], [4.5, 5.978, 0.456], [2.623, 6.153, 9.32], [9.926, 2.413, 10.505], [8.737, 2.211, 6.536], [4.853, 2.248, 9.388], [7.119, 1.424, 8.246], [7.105, 2.799, 10.718], [0.667, 1.56, 2.053], [4.29, 5.824, 2.979], [2.804, 5.786, 5.722], [1.131, 0.695, 10.51], [10.827, 2.003, 7.784], [5.385, 8.21, 0.966], [7.137, 5.422, 0.821], [3.4, 4.227, 7.742], [9.185, 10.737, 9.92], [2.023, 7.736, 7.361], [6.401, 9.989, 4.828], [8.795, 5.203, 6.381], [8.525, 10.566, 2.004], [5.369, 6.839, 5.819], [9.703, 5.712, 10.335], [2.762, 8.518, 0.016], [10.129, 7.842, 8.347], [8.56, 0.53, 4.602]], "Sc": [[10.731, 6.401, 1.172], [2.193, 10.192, 0.818], [8.418, 9.428, 4.015], [7.065, 0.797, 6.098], [7.327, 3.929, 5.302], [7.492, 1.514, 3.084], [10.244, 3.542, 6.225], [9.093, 1.757, 8.767], [10.169, 0.696, 5.853], [6.033, 7.975, 7.301], [3.169, 8.347, 8.957], [5.385, 1.77, 0.71]]}}, "structure_relaxed_by_dft": {"cubic_cell_side_angstrom": 10.796, "positions_angstrom": {"Hf": [[1.994, 5.565, 7.444], [3.381, 7.641, 5.395], [4.265, 2.801, 6.054], [8.736, 3.942, 0.366], [2.188, 2.403, 0.948], [10.008, 0.664, 0.916], [9.594, 6.045, 4.47], [9.272, 5.837, 8.298], [2.446, 5.082, 3.667], [3.075, 10.67, 6.421], [3.527, 7.44, 1.756], [6.483, 3.341, 8.742], [5.345, 0.304, 8.732], [0.944, 8.815, 3.39], [6.209, 6.824, 10.355], [3.735, 4.53, 9.785], [8.552, 9.101, 8.793], [6.928, 9.538, 1.112], [10.637, 3.115, 3.146], [6.289, 7.081, 4.05], [4.69, 10.277, 3.584], [0.239, 8.724, 6.67], [5.58, 4.664, 1.929], [1.667, 1.438, 8.627]], "O": [[9.016, 2.298, 2.006], [0.246, 2.154, 4.896], [6.021, 10.794, 10.566], [6.177, 2.844, 2.288], [8.066, 7.485, 4.96], [8.433, 3.981, 8.88], [1.694, 3.717, 2.378], [2.668, 1.857, 6.931], [9.041, 3.836, 4.31], [9.914, 4.746, 1.937], [3.673, 0.716, 4.671], [9.333, 9.996, 7.111], [0.365, 9.691, 1.621], [5.937, 3.725, 6.815], [6.378, 2.157, 4.824], [5.635, 5.076, 9.266], [7.197, 8.35, 2.74], [5.009, 0.896, 6.794], [10.423, 9.611, 4.745], [7.758, 8.312, 10.568], [5.939, 0.286, 2.283], [0.191, 4.832, 7.665], [2.871, 9.449, 2.517], [2.235, 7.229, 3.661], [4.214, 9.002, 6.771], [1.158, 10.518, 7.242], [1.882, 6.208, 1.501], [10.764, 7.051, 5.666], [3.641, 3.65, 4.427], [3.486, 0.938, 1.141], [0.51, 4.79, 4.434], [7.554, 7.046, 8.394], [2.142, 3.093, 9.83], [6.777, 9.713, 7.917], [3.301, 10.593, 8.736], [10.275, 7.359, 2.954], [4.064, 3.52, 0.867], [5.023, 7.791, 8.991], [2.091, 9.28, 5.172], [4.577, 8.247, 3.747], [6.781, 5.192, 3.692], [4.498, 5.962, 0.462], [2.64, 6.133, 9.254], [9.903, 2.415, 10.47], [8.677, 2.221, 6.514], [4.832, 2.243, 9.392], [7.095, 1.409, 8.249], [7.068, 2.813, 10.687], [0.675, 1.511, 2.061], [4.352, 5.887, 3.006], [2.76, 5.773, 5.627], [1.133, 0.724, 10.479], [10.786, 1.978, 7.728], [5.365, 8.202, 0.982], [7.125, 5.409, 0.828], [3.431, 4.182, 7.677], [9.158, 10.697, 9.898], [2.016, 7.677, 7.282], [6.34, 9.944, 4.819], [8.769, 5.179, 6.348], [8.509, 10.527, 2.034], [5.312, 6.835, 5.796], [9.715, 5.676, 10.31], [2.723, 8.432, 0.036], [10.112, 7.808, 8.329], [8.501, 0.529, 4.626]], "Sc": [[10.755, 6.344, 1.178], [2.193, 10.161, 0.769], [8.37, 9.385, 4.029], [7.033, 0.747, 6.133], [7.298, 3.905, 5.312], [7.468, 1.52, 3.112], [10.204, 3.536, 6.198], [9.065, 1.753, 8.747], [10.138, 0.698, 5.857], [6.015, 7.954, 7.276], [3.136, 8.251, 8.926], [5.379, 1.776, 0.73]]}}, "run_times": ["melt and quench on the learned potential PET-MAD-S 1.6 (with VASP's single points, to correct its pressure), 6 runs (102 atoms): 8,802 to 13,677 s each on 4 vCPUs (AMD EPYC).", "r²SCAN+rVV10 relaxation in VASP, 6 runs (102 atoms): 523 to 1,568 s each on 16 vCPUs (AMD EPYC).", "r²SCAN response to a field in VASP, 4 runs (102 atoms): 1,447 to 3,834 s each on 16 vCPUs (AMD EPYC, Intel Xeon).", "r²SCAN+rVV10 force constants in VASP, 4 runs (102 atoms): 661 to 1,668 s each on 16 vCPUs (AMD EPYC, Intel Xeon).", "r²SCAN+rVV10 elastic constants in VASP, 6 runs (102 atoms): 1,134 to 1,996 s each on 16 vCPUs (AMD EPYC, Intel Xeon).", "HSE06 levels in VASP, 4 runs (102 atoms): 347 to 518 s each on 16 vCPUs (AMD EPYC).", "r²SCAN optical spectrum in VASP, 4 runs (102 atoms): 927 to 1,061 s each on 16 vCPUs (AMD EPYC)."]}